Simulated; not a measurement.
{"formula": "CaMo2O7", "space_group": "P2_1", "property": "effective masses", "method": {"name": "r²SCAN without spin–orbit coupling or phonons, as the bare bands' conductivity masses, averaged over each edge's carriers at 300 K", "program": "The DFT code and BoltzTraP2 26.3.1"}, "notes": ["A carrier's mass is the harmonic mean over directions.", "The distance to the next band is the least at one k-point, among the states within 0.1 eV of the edge.", "A density-of-states mass gives the effective density of states at 300 K, and can lie under the conductivity mass where a band isn't parabolic.", "Values are capped at 50 mₑ. A heavier mass is only rough, and the interpolation's noise can make it far too light.", "Coordinates of k are in the reciprocal axes of the conventional cell.", "The remaining notes are on the crystal's structure and ground state.", "In a wide-gap oxide of Ti, V, Nb, Ta, Mo or W, the gap in r²SCAN is typically 0 to 15% below the measured edge of absorption, by our tests."], "caution": "Some of these results are doubtful; see the notes after them.", "values": {"electron_mass_mₑ": 14, "electron_masses_by_direction_mₑ": {"at 5° from the normal to the bc plane": 7.2, "along b": 21, "at 5° from c": 33}, "electron_density_of_states_mass_mₑ": 13, "effective_density_of_conduction_states_at_300_K_per_cm3": 1.2e+21, "conduction_bottom_at": "near k = (0.06, 0, 0.28)", "distance_to_the_next_conduction_band_eV": 0.0, "hole_mass_mₑ": "over 50", "hole_masses_by_direction_mₑ": {"along b": 44, "at 16° from c": "over 50", "at 16° from the normal to the bc plane": "over 50"}, "hole_density_of_states_mass_mₑ": 28, "effective_density_of_valence_states_at_300_K_per_cm3": 3.8e+21, "valence_top_at": "zone-boundary point k = (0.5, 0, 0)", "distance_to_the_next_valence_band_eV": 0.0}, "structure": {"cell": {"a": 6.99, "b": 7.333, "c": 7.359, "beta": 100.93}, "sites": [["Ca", "2a", 0.1264, 0, 0.0391], ["Mo", "2a", 0.2429, 0.1082, 0.5648], ["Mo", "2a", 0.3541, 0.5095, 0.0878], ["O", "2a", 0.1019, 0.0457, 0.7267], ["O", "2a", 0.1699, 0.9959, 0.3533], ["O", "2a", 0.1865, 0.6843, 0.012], ["O", "2a", 0.2056, 0.3163, 0.0663], ["O", "2a", 0.2274, 0.3369, 0.5315], ["O", "2a", 0.4765, 0.9905, 0.0546], ["O", "2a", 0.4925, 0.548, 0.3247]], "relaxed_in": "r²SCAN", "starting_structure": "a calculated one from the Alexandria database"}, "ground_state": {"method": "r²SCAN", "program": "dft", "energy_above_hull_meV_per_atom": 98, "magnetic_order": "none"}, "notes_on_the_results": {"notes": ["Holes, whose edge lies at the zone-boundary point k = (0.5, 0, 0): 44.3 mₑ along b, 130 at 16° from c and 270 at 16° from the normal to the bc plane, with a harmonic mean of 88. Their density-of-states mass, with all bands and valleys, is 28.3 mₑ. At the edge's own wavevector, the next band lies 0.08 eV lower. Among the states within 0.1 eV of the edge, that vertical distance falls to zero."], "on_the_method": {"known_error": "We have no test on bands as narrow as its electrons' and holes', whose masses depend strongly on the functional, and whose real carriers often hop as small polarons."}}, "run_times": {"this_property": ["r²SCAN single point with band energies, 4 runs (20 atoms, 24 k-points): from 15 s (bands at 50 k-points) to 43 s (bands at 320 k-points) on 16 vCPUs (AMD EPYC), summing to 2.1 min.", "r²SCAN single point with band energies (20 atoms, 24 k-points, bands at 2 k-points): 15 s on 4 vCPUs (AMD EPYC).", "BoltzTraP2, band interpolation and Boltzmann transport (20 atoms, 10 bands, 207 irreducible k-points): 4 s on 4 vCPUs (AMD EPYC).", "Together these used 36 vCPU-minutes."]}}